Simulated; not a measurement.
{"formula": "Ni6CuGa5", "space_group": "Cmmm", "property": "plasma frequency and Fermi velocity", "method": {"name": "r²SCAN", "program": "The DFT code and BoltzTraP2 26.3.1", "known_error": "In our tests on 28 metals, its plasma frequencies missed the measured ones by 13% in the median and were mostly too high, most of all in the magnets Fe and FeSn, at 1.7 and 2.6 times the measured."}, "notes": ["BoltzTraP2 interpolated the bands from 4450 irreducible k-points. The sums over the Fermi surface are at 300 K, without spin–orbit coupling. The plasma frequency is Drude's, unscreened. All electrons are taken to have one mean free path λ, which isn't calculated. Correlations that make electrons heavier are left out."], "values": {"plasma_frequency_eV": 6.1, "rms_fermi_velocity_1e5_m_per_s": 5.88, "resistivity_times_mean_free_path_1e-16_ohm_m2": 8.05, "lowest_plasma_frequency_eV": 5.79, "highest_plasma_frequency_eV": 6.57, "resistivity_times_mean_free_path_along_best_axis_1e-16_ohm_m2": 7.66, "resistivity_times_mean_free_path_along_worst_axis_1e-16_ohm_m2": 8.49}, "structure": {"cell": {"a": 3.975, "b": 11.965, "c": 5.926}, "sites": [["Ni", "4k", 0, 0, 0.2646], ["Ni", "8n", 0, 0.3297, 0.2459], ["Cu", "2b", 0.5, 0, 0], ["Ga", "2c", 0.5, 0, 0.5], ["Ga", "4i", 0, 0.1574, 0], ["Ga", "4j", 0, 0.1684, 0.5]], "relaxed_in": "r²SCAN", "starting_structure": "a calculated one from the Alexandria database"}, "ground_state": {"method": "r²SCAN", "program": "dft", "energy_above_hull_meV_per_atom": 26, "magnetic_order": "none"}, "notes_on_the_results": {"notes": ["The plasma frequency is 6.57 eV along c, 5.89 along a and 5.79 along b, with a root mean square of 6.10. On their own k-mesh, these sums have 0.48 states per eV and atom at the Fermi level.", "The resistivity times λ is 7.66 × 10⁻¹⁶ Ω m² along c, 8.06 along a and 8.49 along b, with a harmonic mean of 8.05."]}, "run_times": {"this_property": ["r²SCAN single point with band energies, 14 runs (12 atoms, 320 k-points): from 10 s (bands at 102 k-points) to 31 s (bands at 890 k-points) on 16 vCPUs (AMD EPYC), summing to 4.8 min.", "BoltzTraP2, band interpolation and Boltzmann transport, 4 runs (12 atoms, 8 bands): from 8 s (102 irreducible k-points) to 19 s (1,632 irreducible k-points) on 4 vCPUs (Intel Xeon), summing to 48 s.", "BoltzTraP2, band interpolation and Boltzmann transport (12 atoms, 8 bands, 4,450 irreducible k-points): 70 s on 32 vCPUs (Intel Xeon).", "Together these used 2.0 vCPU-hours."]}}